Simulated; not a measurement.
{"material": "amorphous Al₀.₉Sr₀.₁O₁.₄₅ on 4H-SiC", "family": "amorphous insulators on GaN and silicon carbide", "design": {"channel": "4H-SiC", "host": "Al", "guest": "Sr", "share": 0.1, "nitrogen": 0}, "what": "one cell of amorphous Al₀.₉Sr₀.₁O₁.₄₅", "formula": "Al44Sr5O71", "method": "Quenched from the melt with the learned potential PET-MAD, which also gave the vibrations, and relaxed with its cell in r²SCAN (our DFT code). The gap with vibrations is from one snapshot, so its difference from the gap at rest is noisy. A gap is at Γ. It passes over one filled level for every 20 anions, and up to as many empty ones that are spread over fewer than ten atoms. Our DFT code is version 0.2.0, and VASP is version 6.6.1, in our patched build r10. PET-MAD gives forces in two ways, as the gradient of its energy and by a quicker direct prediction, which needn't agree with it. This cell was quenched with the gradient, and the glasses in the method's own check against measurements with the direct forces. The optical permittivity is from r²SCAN in VASP.", "check_against_measurements": {"summary": "Barriers for holes were compared with 18 photoemission values from three groups, mostly of simple oxides on GaN. A change of insulator within one group's values was 0.63 eV off, against 1.03 eV for predicting no change, but among the metal oxides alone it was hardly better than predicting no change. Barriers for electrons failed the same check (1.6 eV off, no better than no change), and oxynitrides, the interface's own dipole and the other properties are unchecked.", "properties": {"barrier for holes": {"bar": "missed, with an error in a change of 0.63 eV, where 0.5 was allowed and predicting no change gives 1.03", "least_change_taken_as_resolved": "0.65 eV"}}, "failed": {"barrier for electrons": "an error in a change of 1.63 eV, against a bar of 0.50 and 1.60 for predicting no change"}}, "known_limit": "Against 12 measured cases on GaN and SiC, ten of this method's conduction edges were within about 0.8 eV, as often high as low. MgO's was about 3 eV too low, and that of an oxide of Al and Ti 1.5 eV too high. So a change in the barrier for electrons between insulators was no better than predicting none.", "caveats": ["By our own rule, a cell is partly crystallised if its cations' strongest Bragg peak is over half a perfect crystal's. Glassy ones have 0.15 to 0.4 of it, and some lie between.", "The hybrid's gaps of these glasses can miss those of real films by about 2 eV either way. Silica's is 9.9 eV against a measured 8.9 (Afanas'ev and Stesmans, 2000), and MgO's barriers on GaN are 2.3 eV for holes and 0.1 for electrons, against a measured 1.2 and 2.8 (Supardan and colleagues, 2019)."], "quench_ps": 13.8, "partly_crystallised": false, "density_g_cm3": 3.16, "optical_permittivity_zz": 2.723, "gap_ev": {"r2scan": 4.443, "hse06": 5.506, "dielectric_dependent_pbe0": 7.413, "dielectric_dependent_pbe0_with_vibrations": 7.182}, "cations": {"Al": {"anions_around": 4.455, "median_bond_angstrom": 1.799}, "Sr": {"anions_around": 6.6, "median_bond_angstrom": 2.619}}, "largest_force_left_ev_angstrom": 0.047, "structure_from_learned_potential": {"lattice_angstrom": [[11.333, 0.0, 0.0], [0.0, 11.333, 0.0], [0.0, 0.0, 11.333]], "sites_fractional": [["O", 0.1989, 0.4061, 0.4968], ["O", 0.1033, 0.2241, 0.8204], ["O", 0.1064, 0.9514, 0.8718], ["O", 0.4674, 0.8974, 0.8754], ["O", 0.0613, 0.6502, 0.1393], ["O", 0.5523, 0.1213, 0.774], ["O", 0.1503, 0.8972, 0.326], ["Al", 0.0037, 0.9176, 0.3632], ["Sr", 0.6512, 0.8845, 0.7305], ["O", 0.495, 0.1111, 0.2718], ["O", 0.8771, 0.9059, 0.0984], ["O", 0.9564, 0.0811, 0.9949], ["O", 0.6067, 0.5092, 0.7232], ["O", 0.4454, 0.9534, 0.64], ["Al", 0.4298, 0.7524, 0.226], ["O", 0.7438, 0.1226, 0.9459], ["Al", 0.4634, 0.6055, 0.4751], ["Al", 0.2111, 0.2108, 0.2083], ["Sr", 0.005, 0.3935, 0.6951], ["Al", 0.7951, 0.8293, 0.2133], ["O", 0.2597, 0.8447, 0.54], ["Al", 0.4291, 0.0118, 0.7789], ["Al", 0.4144, 0.1149, 0.1386], ["Al", 0.1596, 0.0812, 0.8065], ["Al", 0.8789, 0.1935, 0.9089], ["Sr", 0.9295, 0.6751, 0.5653], ["Al", 0.4634, 0.2347, 0.3702], ["O", 0.3027, 0.6212, 0.443], ["O", 0.3733, 0.8238, 0.3581], ["Al", 0.2201, 0.9111, 0.1885], ["Al", 0.4567, 0.4861, 0.734], ["Al", 0.8512, 0.9658, 0.5242], ["O", 0.1311, 0.221, 0.071], ["O", 0.8221, 0.4909, 0.4957], ["Al", 0.7182, 0.5599, 0.8211], ["Sr", 0.2577, 0.2032, 0.5671], ["Al", 0.9812, 0.19, 0.1182], ["O", 0.8668, 0.2415, 0.7673], ["O", 0.7688, 0.8309, 0.5346], ["O", 0.4898, 0.8933, 0.1667], ["Al", 0.8137, 0.2028, 0.6296], ["O", 0.422, 0.3273, 0.7186], ["Al", 0.9317, 0.1933, 0.3747], ["O", 0.69, 0.5006, 0.2502], ["O", 0.5241, 0.742, 0.5302], ["Al", 0.5672, 0.4496, 0.3387], ["O", 0.2752, 0.0526, 0.1715], ["O", 0.0722, 0.7805, 0.6901], ["O", 0.5636, 0.9327, 0.4259], ["Al", 0.4268, 0.5914, 0.0067], ["Al", 0.3156, 0.4037, 0.0928], ["O", 0.4682, 0.1967, 0.5218], ["Al", 0.0102, 0.6668, 0.2809], ["Al", 0.1102, 0.3155, 0.9477], ["O", 0.2757, 0.5656, 0.0445], ["O", 0.6829, 0.2981, 0.6195], ["O", 0.9376, 0.8085, 0.9132], ["O", 0.2132, 0.3937, 0.2154], ["Al", 0.4224, 0.8724, 0.5085], ["O", 0.894, 0.0349, 0.3849], ["O", 0.1828, 0.5325, 0.7079], ["Al", 0.2304, 0.7614, 0.4083], ["Al", 0.1808, 0.7045, 0.066], ["O", 0.9991, 0.9057, 0.5204], ["O", 0.6113, 0.2945, 0.332], ["O", 0.358, 0.2542, 0.127], ["O", 0.4689, 0.46, 0.0799], ["Al", 0.7233, 0.254, 0.2267], ["Al", 0.2505, 0.5346, 0.5689], ["O", 0.5944, 0.5076, 0.4827], ["O", 0.6867, 0.7529, 0.3075], ["O", 0.6538, 0.278, 0.0944], ["O", 0.9284, 0.2308, 0.5264], ["O", 0.2907, 0.7697, 0.1591], ["Al", 0.6446, 0.8009, 0.4481], ["O", 0.696, 0.4884, 0.957], ["O", 0.7641, 0.7059, 0.1075], ["Al", 0.542, 0.2325, 0.6507], ["O", 0.9224, 0.5446, 0.2763], ["Al", 0.3743, 0.2687, 0.8588], ["O", 0.2881, 0.2232, 0.3552], ["O", 0.0793, 0.4648, 0.9095], ["Al", 0.0758, 0.7988, 0.8378], ["O", 0.5174, 0.6898, 0.0889], ["O", 0.8309, 0.1489, 0.1705], ["O", 0.9213, 0.8011, 0.302], ["Al", 0.7888, 0.7858, 0.9705], ["O", 0.518, 0.295, 0.9177], ["Al", 0.8201, 0.4638, 0.3467], ["O", 0.05, 0.1831, 0.2686], ["O", 0.0908, 0.6858, 0.4111], ["Al", 0.7767, 0.0277, 0.0786], ["O", 0.1189, 0.8698, 0.0813], ["Al", 0.534, 0.9102, 0.0138], ["O", 0.3197, 0.1198, 0.8248], ["O", 0.7263, 0.7116, 0.8479], ["O", 0.6871, 0.9077, 0.9818], ["O", 0.274, 0.3583, 0.9364], ["O", 0.7047, 0.9665, 0.2133], ["O", 0.9386, 0.3022, 0.0063], ["O", 0.8421, 0.3123, 0.3135], ["Al", 0.5973, 0.1619, 0.929], ["Al", 0.5935, 0.3916, 0.0178], ["Al", 0.6396, 0.6438, 0.1981], ["Al", 0.2675, 0.3854, 0.3587], ["O", 0.393, 0.5582, 0.856], ["Al", 0.003, 0.9313, 0.0021], ["O", 0.5108, 0.0712, 0.0234], ["O", 0.7791, 0.0523, 0.6251], ["Al", 0.2116, 0.5461, 0.8669], ["O", 0.1693, 0.6981, 0.9069], ["O", 0.8245, 0.5184, 0.7148], ["Sr", 0.9146, 0.516, 0.0566], ["Al", 0.5659, 0.9752, 0.2788], ["Al", 0.131, 0.8968, 0.6079], ["O", 0.4219, 0.3984, 0.3597], ["O", 0.1607, 0.0383, 0.6585], ["Al", 0.706, 0.463, 0.5991], ["O", 0.5, 0.6229, 0.3027], ["O", 0.4004, 0.5386, 0.606]]}, "structure_after_r2scan": {"lattice_angstrom": [[11.319, -0.013, 0.117], [-0.013, 11.368, -0.02], [0.117, -0.02, 11.278]], "sites_fractional": [["O", 0.1966, 0.4068, 0.4996], ["O", 0.1054, 0.2249, 0.8185], ["O", 0.1099, 0.9479, 0.8697], ["O", 0.4676, 0.8984, 0.8778], ["O", 0.0604, 0.6519, 0.1367], ["O", 0.5522, 0.1209, 0.7744], ["O", 0.151, 0.8994, 0.3273], ["Al", 0.0032, 0.9182, 0.3633], ["Sr", 0.6513, 0.8859, 0.7329], ["O", 0.4919, 0.1108, 0.2723], ["O", 0.8775, 0.9068, 0.0974], ["O", 0.9604, 0.0804, 0.9916], ["O", 0.6072, 0.5105, 0.7226], ["O", 0.4424, 0.9527, 0.6421], ["Al", 0.43, 0.7515, 0.2257], ["O", 0.7464, 0.119, 0.9437], ["Al", 0.4638, 0.6053, 0.4755], ["Al", 0.2097, 0.2111, 0.208], ["Sr", 0.0061, 0.3951, 0.6928], ["Al", 0.7952, 0.8297, 0.2133], ["O", 0.2574, 0.8463, 0.5405], ["Al", 0.4289, 0.0116, 0.7815], ["Al", 0.4142, 0.1161, 0.1388], ["Al", 0.1596, 0.081, 0.8074], ["Al", 0.8817, 0.1925, 0.9078], ["Sr", 0.9241, 0.6772, 0.5651], ["Al", 0.4623, 0.2351, 0.3705], ["O", 0.3021, 0.6224, 0.447], ["O", 0.3737, 0.8221, 0.3588], ["Al", 0.2213, 0.9116, 0.1882], ["Al", 0.4571, 0.4846, 0.7338], ["Al", 0.8488, 0.968, 0.5251], ["O", 0.1322, 0.2229, 0.0701], ["O", 0.8222, 0.4901, 0.4943], ["Al", 0.7188, 0.5605, 0.8196], ["Sr", 0.2561, 0.2039, 0.57], ["Al", 0.9818, 0.189, 0.117], ["O", 0.8667, 0.245, 0.768], ["O", 0.7652, 0.8341, 0.5351], ["O", 0.4892, 0.8933, 0.167], ["Al", 0.813, 0.2043, 0.6317], ["O", 0.4237, 0.3264, 0.7204], ["Al", 0.9297, 0.1934, 0.3738], ["O", 0.6908, 0.4995, 0.2473], ["O", 0.5217, 0.742, 0.5307], ["Al", 0.5661, 0.4491, 0.3374], ["O", 0.2746, 0.0536, 0.1705], ["O", 0.0705, 0.7783, 0.6881], ["O", 0.5611, 0.9335, 0.4267], ["Al", 0.4278, 0.5909, 0.0074], ["Al", 0.3146, 0.4036, 0.0929], ["O", 0.4671, 0.1967, 0.522], ["Al", 0.0093, 0.668, 0.2797], ["Al", 0.111, 0.3164, 0.9467], ["O", 0.2758, 0.5653, 0.046], ["O", 0.6818, 0.2978, 0.6198], ["O", 0.9411, 0.805, 0.9143], ["O", 0.2123, 0.3929, 0.2174], ["Al", 0.4198, 0.8719, 0.5105], ["O", 0.893, 0.0354, 0.3848], ["O", 0.1853, 0.5307, 0.712], ["Al", 0.23, 0.7607, 0.4098], ["Al", 0.1823, 0.7059, 0.0655], ["O", 0.996, 0.9074, 0.5216], ["O", 0.6103, 0.2944, 0.3291], ["O", 0.3585, 0.2547, 0.126], ["O", 0.4681, 0.4596, 0.0799], ["Al", 0.724, 0.2546, 0.2232], ["Al", 0.252, 0.5337, 0.5714], ["O", 0.5949, 0.5067, 0.481], ["O", 0.6853, 0.7528, 0.3075], ["O", 0.6553, 0.2772, 0.0905], ["O", 0.9264, 0.2323, 0.5249], ["O", 0.2909, 0.7694, 0.1595], ["Al", 0.6424, 0.8032, 0.4486], ["O", 0.6958, 0.4898, 0.9565], ["O", 0.7652, 0.7061, 0.1069], ["Al", 0.5412, 0.2306, 0.6505], ["O", 0.921, 0.5466, 0.2756], ["Al", 0.3761, 0.2672, 0.8612], ["O", 0.2854, 0.2232, 0.3561], ["O", 0.081, 0.4656, 0.9132], ["Al", 0.0792, 0.7955, 0.8363], ["O", 0.5184, 0.6879, 0.09], ["O", 0.8303, 0.1477, 0.1686], ["O", 0.9205, 0.8023, 0.3022], ["Al", 0.7905, 0.7847, 0.9689], ["O", 0.52, 0.2948, 0.9176], ["Al", 0.8194, 0.4632, 0.3451], ["O", 0.0489, 0.1814, 0.267], ["O", 0.0898, 0.6875, 0.4089], ["Al", 0.7767, 0.0264, 0.0774], ["O", 0.1206, 0.8711, 0.082], ["Al", 0.5353, 0.9118, 0.0142], ["O", 0.3192, 0.1192, 0.8277], ["O", 0.729, 0.7119, 0.8458], ["O", 0.6884, 0.9058, 0.9808], ["O", 0.2752, 0.3589, 0.9368], ["O", 0.7033, 0.9654, 0.2131], ["O", 0.9395, 0.3007, 0.0062], ["O", 0.8422, 0.3124, 0.3102], ["Al", 0.6011, 0.1638, 0.9302], ["Al", 0.5938, 0.3918, 0.0174], ["Al", 0.6403, 0.643, 0.198], ["Al", 0.266, 0.3844, 0.3602], ["O", 0.3946, 0.5592, 0.8564], ["Al", 0.0056, 0.93, 0.0013], ["O", 0.514, 0.072, 0.0247], ["O", 0.7787, 0.054, 0.6291], ["Al", 0.2142, 0.5459, 0.8693], ["O", 0.1745, 0.6989, 0.9061], ["O", 0.826, 0.518, 0.7131], ["Sr", 0.9146, 0.5159, 0.0566], ["Al", 0.5633, 0.9757, 0.2793], ["Al", 0.1273, 0.8981, 0.6082], ["O", 0.4206, 0.397, 0.3607], ["O", 0.1577, 0.0394, 0.6582], ["Al", 0.7054, 0.462, 0.5979], ["O", 0.4996, 0.6208, 0.3027], ["O", 0.4015, 0.5342, 0.6053]]}, "run_times": ["r²SCAN and HSE06 on the channel's crystal in our DFT code (8 atoms): 8 s on 16 vCPUs (Intel Xeon).", "melt and quench of the insulator on the channel with PET-MAD, 10 runs (295 atoms): 762 to 1,930 s each on 16 vCPUs (AMD EPYC, Intel Xeon).", "r²SCAN relaxation of the stack in our DFT code, 10 runs (391 atoms): 172 to 510 s each on 16 vCPUs (AMD EPYC, Intel Xeon).", "melt, quench and vibrations of the glass with PET-MAD, on its energy's gradient, 6 runs (120 atoms): 3,683 to 3,813 s each on 4 vCPUs (AMD EPYC).", "r²SCAN relaxation of the glass in our DFT code, 6 runs (120 atoms): 91 to 469 s each on 16 vCPUs (AMD EPYC, Intel Xeon).", "levels of the glass in our DFT code, once with HSE06 and twice with dielectric-dependent PBE0, 6 runs (120 atoms): 153 to 472 s each on 16 vCPUs (AMD EPYC, Intel Xeon)."]}